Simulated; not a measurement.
{"formula": "Co25Si9", "space_group": "P-3", "property": "electric field gradients and quadrupole couplings", "method": {"name": "r²SCAN", "program": "dft", "known_error": "In our tests on 74 crystals, none a known magnet or with a U, 83 quadrupole couplings lay typically 10% from the measured ones, but small ones can be far off, and in four salts with nearly degenerate d orbitals Fe's Mössbauer splittings were mostly 1.6 to 3 times too large."}, "notes": ["The gradients are for atoms at rest. Vzz is the tensor's principal value of largest size. A coupling is the size of eQVzz/h, for the isotope's tabulated quadrupole moment Q (Stone, IAEA, INDC(NDS)-0833, 2021). A site's number counts its element's sites in the structure's order.", "The gradients are those of the magnetic state, whose order, uneven filling of the orbitals or slight distortion can give a site a gradient or an asymmetry that the structure's symmetry forbids. Where it makes a site's atoms differ, the largest is given. An NQR line leaves out the hyperfine field of that order, which would split it.", "The remaining notes are on the crystal's structure and ground state.", "r²SCAN puts the magnetic metals Cr, Fe and Co too low in energy beside many of their compounds, so one that has been made can seem unstable, most of all where that element is among its competing phases.", "r²SCAN can give a metal moments that are too large, or that the real one lacks, and can choose the wrong order."], "caution": "Some of these results are doubtful; see the notes after them.", "structure": {"cell": {"a": 6.66, "c": 9.482}, "sites": [["Co", "1a", 0, 0, 0], ["Co", "2c", 0, 0, 0.2516], ["Co", "2d", "1/3", "2/3", 0.0936], ["Co", "2d", "1/3", "2/3", 0.7422], ["Co", "6g", 0.035, 0.3378, 0.5752], ["Co", "6g", 0.0409, 0.6841, 0.9312], ["Co", "6g", 0.0762, 0.407, 0.3124], ["Si", "1b", 0, 0, 0.5], ["Si", "2d", "1/3", "2/3", 0.4918], ["Si", "6g", -0.0006, 0.6637, 0.1792]], "relaxed_in": "r²SCAN", "starting_structure": "a guess, made by putting other elements into another crystal's structure, and relaxing or resizing it with learned potentials"}, "values": {"sites": {"Co1": {"Vzz_1e21_V_per_m2": 1.34, "asymmetry": 0.0, "Vzz_axis": "along c (towards a neighbouring Co)", "isotope": "59Co", "quadrupole_coupling_size_MHz": 13.6, "highest_NQR_line_MHz": 2.91}, "Co2": {"Vzz_1e21_V_per_m2": 1.27, "asymmetry": 0.0, "Vzz_axis": "along c (along its bonds to Co and Si)", "isotope": "59Co", "quadrupole_coupling_size_MHz": 12.9, "highest_NQR_line_MHz": 2.77}, "Co3": {"Vzz_1e21_V_per_m2": 5.69, "asymmetry": 0.0, "Vzz_axis": "along c", "isotope": "59Co", "quadrupole_coupling_size_MHz": 57.8, "highest_NQR_line_MHz": 12.4}, "Co4": {"Vzz_1e21_V_per_m2": 0.68, "asymmetry": 0.0, "Vzz_axis": "along c (towards a neighbouring Si)", "isotope": "59Co", "quadrupole_coupling_size_MHz": 6.88, "highest_NQR_line_MHz": 1.47}, "Co5": {"Vzz_1e21_V_per_m2": 4.11, "asymmetry": 0.29, "Vzz_axis": "at 79° to its shortest bond (to Si)", "isotope": "59Co", "quadrupole_coupling_size_MHz": 41.8, "highest_NQR_line_MHz": 8.87}, "Co6": {"Vzz_1e21_V_per_m2": 2.31, "asymmetry": 0.48, "Vzz_axis": "at 72° to its shortest bond (to Si)", "isotope": "59Co", "quadrupole_coupling_size_MHz": 23.4, "highest_NQR_line_MHz": 4.9}, "Co7": {"Vzz_1e21_V_per_m2": 5.41, "asymmetry": 0.71, "Vzz_axis": "at right angles to c", "isotope": "59Co", "quadrupole_coupling_size_MHz": 54.9, "highest_NQR_line_MHz": 11.1}, "Si1": {"Vzz_1e21_V_per_m2": 2.13, "asymmetry": 0.0}, "Si2": {"Vzz_1e21_V_per_m2": 1.12, "asymmetry": 0.0}, "Si3": {"Vzz_1e21_V_per_m2": -0.8, "asymmetry": 0.53}}}, "ground_state": {"method": "r²SCAN", "program": "dft", "energy_above_hull_meV_per_atom": 38, "magnetic_order": "ferromagnetic"}, "notes_on_the_results": {"notes": ["At Co4, a coarser mesh of k-points changes the gradient by 6%.", "By Löwdin's projections, Co3's d orbitals hold 7.84 electrons, and dxy + dx²−y² − (dxz + dyz)/2 − dz² is +0.05, with z along the axis of Vzz; Co5's d orbitals hold 7.98 electrons, and dxy + dx²−y² − (dxz + dyz)/2 − dz² is +0.04, with z along the axis of Vzz; Co7's d orbitals hold 7.80 electrons, and dxy + dx²−y² − (dxz + dyz)/2 − dz² is +0.04, with z along the axis of Vzz. These counts move charge from anions to cations, so they compare only between sites with like neighbours, and to about 0.03 electron. A positive imbalance makes Vzz more positive, but uneven p orbitals, which aren't counted, often outweigh it.", "At Si1, Si2 and Si3, a coarser mesh of k-points may change the gradient by up to a quarter, or by 0.04 × 10²¹ V/m² where it is small."]}, "run_times": {"this_property": ["r²SCAN single point with electric field gradients, 2 runs (34 atoms, spin-polarised): 1.7 min (192 k-points) and 6.4 min (294 k-points) on 16 vCPUs.", "r²SCAN single point (34 atoms, 288 k-points, spin-polarised): 9.1 min on 16 vCPUs (Intel Xeon).", "Together these used 4.6 vCPU-hours."]}}